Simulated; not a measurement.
{"formula": "TlYIn2Br6", "space_group": "R3", "property": "spin–orbit splittings at the band edges", "method": {"name": "r²SCAN with spin–orbit coupling", "program": "dft", "known_error": "In our tests on 11 semiconductors with no atom heavier than tellurium, r²SCAN's split-off energies were typically 5% under the measured ones (in Carrier and Wei, arXiv:cond-mat/0403409), while its gaps are usually too narrow, and its spin splittings have had only one test against measurement (Sakano et al., arXiv:1205.3005)."}, "notes": ["The bands, and so the gap, were made self-consistent with spin–orbit coupling, with no atom moved.", "Coordinates of k are in the reciprocal axes of the conventional cell.", "The remaining notes are on the crystal's structure and ground state.", "The gap of a halide in r²SCAN+rVV10 is typically 25 to 35% too narrow, by our tests.", "With spin–orbit coupling a gap in r²SCAN+rVV10 is usually too narrow, so it needn't be nearer the real one than the gap without."], "caution": "The crystal's structure or ground state is in some doubt; see the notes after the results.", "structure": {"cell": {"a": 8.284, "c": 17.679}, "sites": [["Tl", "3a", 0, 0, 0], ["Y", "3a", 0, 0, 0.4716], ["In", "3a", 0, 0, 0.2366], ["In", "3a", 0, 0, 0.7619], ["Br", "9b", 0.017, 0.4108, 0.2165], ["Br", "9b", 0.0731, 0.6662, 0.0361]], "relaxed_in": "r²SCAN+rVV10", "starting_structure": "a calculated one from the Alexandria database"}, "values": {"r²SCAN_gap_without_the_coupling_eV": 3.15, "r²SCAN_gap_with_the_coupling_eV": 2.96, "valence_top_at": "near k = (0, 0.04, 1.46)", "conduction_bottom_at": "near k = (0.44, −0.23, 1.29)", "valence_spin_splitting_meV": 8, "valence_spin_splitting_coefficient_α_eV_Å": 0.13, "conduction_spin_splitting_meV": 140}, "ground_state": {"method": "r²SCAN+rVV10", "program": "dft", "energy_above_hull_meV_per_atom": 60, "magnetic_order": "none"}, "notes_on_the_results": {"notes": ["Without the coupling, neither edge is a threefold level that lies clear of the other bands, so no split-off energy is given.", "Spins at the valence edge: the band's two branches lie 8.2 meV apart. The edge lies 0.039 Å⁻¹ from the zone-boundary point k = (0, 0, 1.5), where time reversal makes them meet, and 2.1 meV higher than the band there. Near that point they part by 2αk, with a linear coefficient α of 0.13 eV Å along [0 0 1] and 0.10 across it. The spins mix Rashba's pattern with a radial one. Their component along any one axis makes up at most 45% of their squared length, with each direction of k weighted by its splitting squared. Rashba's pattern makes up 36% of the spins' squared length, with the same weights.", "Spins at the conduction edge: the band's two branches lie 144 meV apart. The edge is a valley away from the k-points at which time reversal makes them meet, so it has no linear coefficient. Of such points the band comes nearest to the edge at the zone-boundary point k = (0, 0, 1.5), 148 meV higher, near which its branches part by 2αk, with α of 0.29 eV Å across [0 0 1] and next to nothing along it.", "The remaining notes are on the crystal's structure and ground state.", "The crystal's relaxation moved far from the starting structure."]}, "run_times": {"this_property": ["r²SCAN single point, 2 runs (10 atoms): 5 s (3×3×3 k-mesh) and 22 s (5×5×5 k-mesh) on 4 vCPUs (Intel Xeon).", "r²SCAN single point with band energies, 3 runs (10 atoms, 3×3×3 k-mesh): from 13 s (bands at 15 k-points) to 31 s (bands at 48 k-points) on 4 vCPUs (Intel Xeon), summing to 67 s.", "r²SCAN+SOC single point with band energies (10 atoms, 3×3×3 k-mesh, with a search for the band edges over many further k-points): 17 s on 16 vCPUs (AMD EPYC).", "Together these used 11 vCPU-minutes."]}}